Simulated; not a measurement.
{"formula": "YCuF6", "space_group": "R-3", "property": "relaxed structure and formation energy", "method": {"name": "r²SCAN", "program": "dft", "known_error": "On oxides and halides in our tests, it missed measured formation enthalpies by 0.07 eV per atom and volumes by 1% on average. Its competing phases and elements may have used one too. Put on one zero, their energies agreed within 0.13 meV per atom in nine of ten, but about one magnetic run in fifty ended in another state."}, "notes": ["A learned potential took the relaxation's first steps, and DFT finished it. No distortion of lower symmetry was looked for, except any that an order of spins or orbitals brings, so the crystal may be unstable against one.", "The hull is built from a list of measured and predicted phases of these elements, in the same method. Most of those were relaxed by a learned potential and then loosely by DFT, which in a few left the potential's cell as it was.", "In our tests the cohesive energies of 22 transition metals missed by 0.4 eV per atom on average, and a compound carries its elements' errors in proportion.", "The formation energy is relative to hcp Y (ferromagnetic in r²SCAN, unlike the real metal; the moments lower that metal by about 40 meV per Y atom), fcc Cu and F₂ molecules.", "Our list of phases has no other structure of this formula, so none was compared.", "Its gap is called direct or indirect in the zone of the magnetic cell, which is twice as large as the crystal's primitive cell and folds its bands.", "r²SCAN can choose the wrong magnetic order, or give one to a crystal that really has none."], "caution": "Some of these results are doubtful; see the notes after them.", "values": {"formation_energy_eV_per_atom": -3.016, "energy_above_hull_meV_per_atom": 58, "cohesive_energy_eV_per_atom": 4.68, "band_gap_eV": 2.29, "gap_is_direct": false, "least_direct_gap_eV": 2.31, "density_g_per_cm3": 4.02, "volume_Å3_per_atom": 13.74, "magnetic_order": "antiferromagnetic", "kind_of_order_is_decided_in_this_method": true, "net_moment_μB_per_formula_unit": 0.0, "dimensions_of_bonding": 3, "is_polar": false, "nearest_neighbours_Å": {"Cu–F": 1.88, "Y–F": 2.18}, "neighbours": {"Y": "6 F at 2.18 Å [YF₆ octahedron]", "Cu": "6 F at 1.88 Å [CuF₆ octahedron]", "F": "1 Cu at 1.88 Å and 1 Y at 2.18 Å"}, "shortest_distances_of_other_pairs_Å": {"Y–Cu": 3.81}, "lowest_mixture_of_other_formulas": [{"formula": "CuF3", "space_group": "R-3c", "share_of_atoms": 0.5, "formation_energy_eV_per_atom": -1.662, "structure_is_from": "our own calculations"}, {"formula": "YF3", "space_group": "Pnma", "share_of_atoms": 0.5, "formation_energy_eV_per_atom": -4.486, "structure_is_from": "the Materials Project"}], "energy_above_that_mixture_meV_per_atom": 58}, "structure": {"cell": {"a": 5.182, "c": 14.184}, "sites": [["Y", "3a", 0, 0, 0], ["Cu", "3b", 0, 0, 0.5], ["F", "18f", 0.0155, 0.3022, 0.5775]], "relaxed_in": "r²SCAN", "before_relaxation": {"source": "a calculated one from the Alexandria database", "space_group": "R-3", "cell": {"a": 5.294, "c": 14.365}, "sites": [["Y", "3a", 0, 0, 0], ["Cu", "3b", 0, 0, 0.5], ["F", "18f", 0.0219, 0.3044, 0.5781]]}}, "notes_on_the_results": {"notes": ["Through its 6 F, Y shares corners with 6 Cu. Through its 6 F, Cu shares corners with 6 Y.", "Without a U, the gap in r²SCAN of a compound with moments on an open d shell can be several times too narrow."]}, "run_times": {"relaxation_and_ground_state": ["The learned potential PET-MAD, first guess at the structure, which DFT may not use (8 atoms): 11 s on 4 vCPUs (AMD EPYC).", "r²SCAN single point, 7 runs: from 3 s (8 atoms, 4×4×4 k-mesh, light settings) to 12 s (8 atoms, 7×7×7 k-mesh, spin-polarised) on 4 vCPUs (AMD EPYC), summing to 58 s.", "r²SCAN single point, 2 runs (spin-polarised): 8 s (8 atoms, 8×8×8 k-mesh) and 28 s (16 atoms, 256 k-points) on 16 vCPUs (AMD EPYC).", "r²SCAN relaxation (8 atoms, 98 k-points, spin-polarised, 7 steps): 17 s on 4 vCPUs (AMD EPYC).", "r²SCAN single point with band energies, 2 runs (16 atoms, 256 k-points, spin-polarised): 30 s (bands at 44 k-points) and 39 s (bands at 132 k-points) on 16 vCPUs (AMD EPYC).", "Together these used 34 vCPU-minutes."]}}